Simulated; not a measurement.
{"material": "amorphous Co₇₁P₂₀B₉", "nominal_atomic_percent": {"B": 9.0, "Co": 71.0, "P": 20.0}, "how_its_cells_were_made": "The learned potential PET-OMat-S 1.0 cooled 4 melts of about 100 atoms (starting temperature 2300 to 2400 K) at 63 to 67 K/ps, with its pressure corrected to DFT's, to 45% of their starting temperature, and then to 300 K in a few ps. VASP, in r²SCAN at one k-point, with collinear spin from a ferromagnetic start, then relaxed each glass's atoms and volume at 0 K. So fast a quench leaves more disorder than a real glass has, and the composition may really crystallise or unmix.", "cell": "Number 3 of 4. One cell's values scatter about the glass's.", "atoms_in_the_cell": {"B": 9, "Co": 71, "P": 20}, "structure": {"method": "A learned potential's quench, relaxed in r²SCAN by VASP.", "cubic_cell_side_angstrom": 10.146, "positions_angstrom": {"B": [[3.98, 9.16, 3.13], [7.21, 4.1, 4.91], [0.75, 3.66, 0.12], [1.51, 8.58, 5.16], [7.83, 0.55, 9.59], [2.57, 2.25, 8.27], [7.03, 9.49, 0.64], [2.03, 3.77, 7.31], [6.2, 7.0, 4.3]], "Co": [[5.46, 8.23, 10.05], [5.38, 3.03, 4.52], [0.25, 8.4, 8.92], [9.03, 7.12, 0.5], [2.62, 8.67, 7.14], [0.68, 7.33, 6.69], [0.42, 2.77, 8.29], [1.93, 1.96, 0.16], [6.9, 5.91, 5.75], [7.82, 8.72, 9.05], [1.67, 0.43, 8.27], [9.48, 0.44, 8.41], [7.23, 1.31, 1.27], [1.88, 0.51, 4.1], [7.63, 2.15, 5.28], [9.12, 4.37, 9.89], [4.34, 5.13, 5.2], [8.02, 7.79, 4.56], [8.52, 5.39, 3.93], [4.4, 6.99, 3.52], [2.67, 3.08, 4.16], [10.13, 9.21, 3.83], [2.68, 6.93, 5.33], [7.44, 0.51, 7.36], [3.43, 6.32, 9.87], [0.51, 5.11, 7.85], [3.88, 0.76, 7.42], [7.92, 9.57, 2.74], [2.78, 8.74, 9.65], [0.85, 8.25, 1.4], [9.54, 1.87, 0.16], [3.12, 5.59, 7.33], [0.02, 2.07, 4.37], [5.45, 9.75, 1.79], [6.14, 5.18, 3.41], [5.29, 3.25, 1.53], [9.69, 3.28, 2.02], [6.54, 4.9, 9.12], [6.74, 7.52, 2.29], [0.16, 0.78, 2.23], [5.35, 5.94, 1.18], [4.33, 2.42, 9.28], [3.6, 9.39, 5.13], [2.45, 4.1, 9.21], [7.51, 3.19, 3.08], [4.81, 7.48, 6.05], [8.74, 8.51, 6.91], [2.14, 4.07, 1.59], [5.84, 8.97, 4.08], [0.36, 6.83, 4.31], [3.86, 7.97, 1.47], [1.5, 4.77, 5.67], [1.73, 2.03, 6.3], [3.96, 3.23, 6.83], [9.17, 3.98, 5.92], [7.77, 5.38, 1.61], [0.91, 5.92, 10.07], [9.07, 9.61, 0.66], [4.37, 1.1, 3.34], [0.13, 5.63, 2.12], [6.3, 7.36, 7.83], [2.25, 8.17, 3.32], [8.73, 6.47, 8.31], [7.42, 2.46, 9.02], [2.33, 5.52, 3.51], [8.41, 0.02, 5.06], [5.71, 0.74, 5.59], [6.58, 3.73, 6.84], [5.8, 0.41, 9.38], [0.52, 9.93, 6.22], [2.74, 0.03, 1.72]], "P": [[2.26, 6.51, 1.61], [1.92, 2.0, 2.44], [5.76, 1.89, 7.61], [0.33, 4.28, 3.9], [3.63, 1.49, 5.36], [9.1, 7.52, 2.66], [8.42, 4.17, 7.93], [1.92, 6.99, 8.45], [7.01, 6.78, 9.96], [9.06, 6.33, 5.97], [9.46, 1.69, 6.5], [1.04, 10.1, 0.16], [4.52, 4.44, 9.95], [4.54, 8.9, 8.24], [7.52, 3.38, 0.86], [6.68, 8.91, 6.18], [6.66, 1.11, 3.5], [5.28, 5.44, 7.32], [4.15, 4.33, 3.05], [4.39, 1.29, 0.92]]}}, "density": {"method": "The volume that VASP's r²SCAN gave after the learned potential's quench.", "known_error": "Against 31 measured amorphous metals it was 3% high on average, and its root-mean-square error in a change was 9%.", "g_per_cm3": 7.79}}